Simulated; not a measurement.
{"series": "Core levels after a step on α-cristobalite SiO₂(101) with 4.9 single silanols per nm²: first HfL₄ binds at O–H and loses L as HL; and in this step one grafted L takes a hydrogen from another and leaves as HL", "what_changes": "the ligand L", "about": "These values are gathered from the members' own records, and the series may have further members that aren't given here. A pair of members is compared in the methods that have both. The methods disagree on it if two put it in opposite orders, each by more than any stated margin, and it's otherwise too close to tell if one is within that margin. Signs are counted likewise. A percentage is null where the mean size is within the margin. Agreement between methods doesn't show that they're right.", "quantities": [{"quantity": "Hf 4f7/2 binding energy from the clean face's vacuum level, in eV", "methods_and_checks": ["Plane-wave PAW DFT in VASP 6.6.1, as the difference of total energies with and without a core hole, corrected on a surface for the hole's periodic images. Each functional takes the same structure, which r²SCAN+rVV10 in our DFT code relaxed, mostly from a learned potential's proposal. Each element's binding energies are tied to one measured line, so the functionals' agreement on their size shows little, and it's their changes between members that test them. The runs have a frozen core, and on our test molecules r²SCAN's 2p shifts of Al, Si, P and S were on average 6 to 7% larger than all-electron PySCF's, by up to 0.6 eV, and some metals' were off by as large a share or more. A small shift whose initial- and final-state parts nearly cancel can be off by a larger one. A member with unlike atoms of an element gives the sort that its note names. Unless the quantity names an element, that atom can be of another element from one member to the next, as the one that binds comes first. Outside metals each face has its own zero, its vacuum level, so a change of binding energy between faces includes that of their potentials, and spectra wouldn't show it as it stands. Members can differ in their site and coverage, and their own records have the known errors."], "members": [{"member": "NEtMe", "note": "4f7/2 of Hf in C6H15HfN2, bonded to 2 N and C, and to 2 O of the surface; its own record has a doubt; its sort is unchecked against measurements", "r²SCAN": 20.86, "HSE06": 20.83, "PBEsol": 20.62}, {"member": "NEt₂", "note": "4f7/2 of Hf in C8H19HfN2, bonded to 2 N and C, and to 2 O of the surface; its own record has a doubt; its sort is unchecked against measurements", "r²SCAN": 20.73, "HSE06": 20.7, "PBEsol": 20.5}], "agreement": {"margin": 0.1, "all methods": {"on_each_member's_sign": {"agree": 2, "disagree": 0}, "on_each_pair's_order": {"agree": 1, "disagree": 0}}, "HSE06 against r²SCAN": {"on_each_member's_sign": {"agree": 2, "disagree": 0}, "on_each_pair's_order": {"agree": 1, "disagree": 0}, "mean_difference": -0.03, "mean_absolute_difference_as_percent_of_the_mean_size": 0.1, "mean_absolute_difference_in_changes_between_members_as_percent_of_their_mean_size": 0.0}, "PBEsol against r²SCAN": {"on_each_member's_sign": {"agree": 2, "disagree": 0}, "on_each_pair's_order": {"agree": 1, "disagree": 0}, "mean_difference": -0.235, "mean_absolute_difference_as_percent_of_the_mean_size": 1.1, "mean_absolute_difference_in_changes_between_members_as_percent_of_their_mean_size": 7.7}}}, {"quantity": "N 1s binding energy from the clean face's vacuum level, in eV", "methods_and_checks": ["Plane-wave PAW DFT in VASP 6.6.1, as the difference of total energies with and without a core hole, corrected on a surface for the hole's periodic images. Each functional takes the same structure, which r²SCAN+rVV10 in our DFT code relaxed, mostly from a learned potential's proposal. Each element's binding energies are tied to one measured line, so the functionals' agreement on their size shows little, and it's their changes between members that test them. The runs have a frozen core, and on our test molecules r²SCAN's 2p shifts of Al, Si, P and S were on average 6 to 7% larger than all-electron PySCF's, by up to 0.6 eV, and some metals' were off by as large a share or more. A small shift whose initial- and final-state parts nearly cancel can be off by a larger one. A member with unlike atoms of an element gives the sort that its note names. Unless the quantity names an element, that atom can be of another element from one member to the next, as the one that binds comes first. Outside metals each face has its own zero, its vacuum level, so a change of binding energy between faces includes that of their potentials, and spectra wouldn't show it as it stands. Members can differ in their site and coverage, and their own records have the known errors."], "members": [{"member": "NEtMe", "note": "1s of N in C6H15HfN2, bonded to 2 C and Hf; the mean of 1 at 402.51 and 1 at 403.16 in r²SCAN; its own record has a doubt; its sort is unchecked against measurements", "r²SCAN": 402.83, "HSE06": 402.89, "PBEsol": 403.04}, {"member": "NEt₂", "note": "1s of N in C8H19HfN2, bonded to 2 C and Hf; the mean of 1 at 402.33 and 1 at 402.95 in r²SCAN; its own record has a doubt; its sort is unchecked against measurements", "r²SCAN": 402.64, "HSE06": 402.7, "PBEsol": 402.85}], "agreement": {"margin": 0.1, "all methods": {"on_each_member's_sign": {"agree": 2, "disagree": 0}, "on_each_pair's_order": {"agree": 1, "disagree": 0}}, "HSE06 against r²SCAN": {"on_each_member's_sign": {"agree": 2, "disagree": 0}, "on_each_pair's_order": {"agree": 1, "disagree": 0}, "mean_difference": 0.06, "mean_absolute_difference_as_percent_of_the_mean_size": 0.0, "mean_absolute_difference_in_changes_between_members_as_percent_of_their_mean_size": 0.0}, "PBEsol against r²SCAN": {"on_each_member's_sign": {"agree": 2, "disagree": 0}, "on_each_pair's_order": {"agree": 1, "disagree": 0}, "mean_difference": 0.21, "mean_absolute_difference_as_percent_of_the_mean_size": 0.1, "mean_absolute_difference_in_changes_between_members_as_percent_of_their_mean_size": 0.0}}}, {"quantity": "C 1s binding energy from the clean face's vacuum level, in eV", "methods_and_checks": ["Plane-wave PAW DFT in VASP 6.6.1, as the difference of total energies with and without a core hole, corrected on a surface for the hole's periodic images. Each functional takes the same structure, which r²SCAN+rVV10 in our DFT code relaxed, mostly from a learned potential's proposal. Each element's binding energies are tied to one measured line, so the functionals' agreement on their size shows little, and it's their changes between members that test them. The runs have a frozen core, and on our test molecules r²SCAN's 2p shifts of Al, Si, P and S were on average 6 to 7% larger than all-electron PySCF's, by up to 0.6 eV, and some metals' were off by as large a share or more. A small shift whose initial- and final-state parts nearly cancel can be off by a larger one. A member with unlike atoms of an element gives the sort that its note names. Unless the quantity names an element, that atom can be of another element from one member to the next, as the one that binds comes first. Outside metals each face has its own zero, its vacuum level, so a change of binding energy between faces includes that of their potentials, and spectra wouldn't show it as it stands. Members can differ in their site and coverage, and their own records have the known errors."], "members": [{"member": "NEtMe", "note": "1s of C in C6H15HfN2, bonded to 3 H and N; its own record has a doubt; its sort is unchecked against measurements", "r²SCAN": 290.5, "HSE06": 290.52, "PBEsol": 290.52}, {"member": "NEt₂", "note": "1s of C in C8H19HfN2, bonded to 2 H, N and C; its own record has a doubt; its sort is unchecked against measurements", "r²SCAN": 290.61, "HSE06": 290.65, "PBEsol": 290.62}], "agreement": {"margin": 0.1, "all methods": {"on_each_member's_sign": {"agree": 2, "disagree": 0}, "on_each_pair's_order": {"agree": 0, "disagree": 0, "too_close_to_tell": 1}}, "HSE06 against r²SCAN": {"on_each_member's_sign": {"agree": 2, "disagree": 0}, "on_each_pair's_order": {"agree": 1, "disagree": 0}, "mean_difference": 0.03, "mean_absolute_difference_as_percent_of_the_mean_size": 0.0, "mean_absolute_difference_in_changes_between_members_as_percent_of_their_mean_size": 18.2}, "PBEsol against r²SCAN": {"on_each_member's_sign": {"agree": 2, "disagree": 0}, "on_each_pair's_order": {"agree": 0, "disagree": 0, "too_close_to_tell": 1}, "mean_difference": 0.015, "mean_absolute_difference_as_percent_of_the_mean_size": 0.0, "mean_absolute_difference_in_changes_between_members_as_percent_of_their_mean_size": 9.1}}}, {"quantity": "shift from the substrate's own line, of a surface atom that the species has changed, in eV", "methods_and_checks": ["Plane-wave PAW DFT in VASP 6.6.1, as the difference of total energies with and without a core hole, corrected on a surface for the hole's periodic images. Each functional takes the same structure, which r²SCAN+rVV10 in our DFT code relaxed, mostly from a learned potential's proposal. Each element's binding energies are tied to one measured line, so the functionals' agreement on their size shows little, and it's their changes between members that test them. The runs have a frozen core, and on our test molecules r²SCAN's 2p shifts of Al, Si, P and S were on average 6 to 7% larger than all-electron PySCF's, by up to 0.6 eV, and some metals' were off by as large a share or more. A small shift whose initial- and final-state parts nearly cancel can be off by a larger one. A member with unlike atoms of an element gives the sort that its note names. Unless the quantity names an element, that atom can be of another element from one member to the next, as the one that binds comes first. Outside metals each face has its own zero, its vacuum level, so a change of binding energy between faces includes that of their potentials, and spectra wouldn't show it as it stands. Members can differ in their site and coverage, and their own records have the known errors."], "members": [{"member": "NEtMe", "note": "1s of surface O bonded to Si, and to Hf of the species; its own record has a doubt; its sort is unchecked against measurements", "r²SCAN": -1.67, "HSE06": -1.66, "PBEsol": -1.6}, {"member": "NEt₂", "note": "1s of surface O bonded to Si, and to Hf of the species; its own record has a doubt; its sort is unchecked against measurements", "r²SCAN": -1.75, "HSE06": -1.75, "PBEsol": -1.68}], "agreement": {"margin": 0.1, "all methods": {"on_each_member's_sign": {"agree": 2, "disagree": 0}, "on_each_pair's_order": {"agree": 0, "disagree": 0, "too_close_to_tell": 1}}, "HSE06 against r²SCAN": {"on_each_member's_sign": {"agree": 2, "disagree": 0}, "on_each_pair's_order": {"agree": 0, "disagree": 0, "too_close_to_tell": 1}, "mean_difference": 0.005, "mean_absolute_difference_as_percent_of_the_mean_size": 0.3, "mean_absolute_difference_in_changes_between_members_as_percent_of_their_mean_size": null}, "PBEsol against r²SCAN": {"on_each_member's_sign": {"agree": 2, "disagree": 0}, "on_each_pair's_order": {"agree": 0, "disagree": 0, "too_close_to_tell": 1}, "mean_difference": 0.07, "mean_absolute_difference_as_percent_of_the_mean_size": 4.1, "mean_absolute_difference_in_changes_between_members_as_percent_of_their_mean_size": null}}}]}